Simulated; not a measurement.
{"material": "amorphous Ta₀.₆B₀.₄O₂.₁ on GaN", "family": "amorphous insulators on GaN and silicon carbide", "design": {"channel": "GaN", "host": "Ta", "guest": "B", "share": 0.4, "nitrogen": 0}, "what": "one cell of amorphous Ta₀.₆B₀.₄O₂.₁", "formula": "Ta20B14O71", "method": "Quenched from the melt with the learned potential PET-MAD, which also gave the vibrations, and relaxed with its cell in r²SCAN (our DFT code). The gap with vibrations is from one snapshot, so its difference from the gap at rest is noisy. A gap is at Γ. It passes over one filled level for every 20 anions, and up to as many empty ones that are spread over fewer than ten atoms. The optical permittivity is from r²SCAN in VASP.", "check_against_measurements": {"summary": "Barriers for holes were compared with 18 photoemission values from three groups, mostly of simple oxides on GaN. A change of insulator within one group's values was 0.63 eV off, against 1.03 eV for predicting no change, but among the metal oxides alone it was hardly better than predicting no change. Barriers for electrons failed the same check (1.6 eV off, no better than no change), and oxynitrides, the interface's own dipole and the other properties are unchecked.", "properties": {"barrier for holes": {"bar": "missed, with an error in a change of 0.63 eV, where 0.5 was allowed and predicting no change gives 1.03", "least_change_taken_as_resolved": "0.65 eV"}}, "failed": {"barrier for electrons": "an error in a change of 1.63 eV, against a bar of 0.50 and 1.60 for predicting no change"}}, "known_limit": "Against 12 measured cases on GaN and SiC, ten of this method's conduction edges were within about 0.8 eV, as often high as low. MgO's was about 3 eV too low, and that of an oxide of Al and Ti 1.5 eV too high. So a change in the barrier for electrons between insulators was no better than predicting none.", "caveats": ["By our own rule, a cell is partly crystallised if its cations' strongest Bragg peak is over half a perfect crystal's. Glassy ones have 0.15 to 0.4 of it, and some lie between.", "The hybrid's gaps of these glasses can miss those of real films by about 2 eV either way. Silica's is 9.9 eV against a measured 8.9 (Afanas'ev and Stesmans, 2000), and MgO's barriers on GaN are 2.3 eV for holes and 0.1 for electrons, against a measured 1.2 and 2.8 (Supardan and colleagues, 2019)."], "quench_ps": 13.8, "partly_crystallised": false, "density_g_cm3": 4.747, "optical_permittivity_zz": 3.016, "gap_ev": {"r2scan": 4.051, "hse06": 5.132, "dielectric_dependent_pbe0": 6.683, "dielectric_dependent_pbe0_with_vibrations": 6.5}, "cations": {"B": {"anions_around": 2.929, "median_bond_angstrom": 1.367}, "Ta": {"anions_around": 5.4, "median_bond_angstrom": 1.932}}, "largest_force_left_ev_angstrom": 0.057, "structure_from_learned_potential": {"lattice_angstrom": [[11.92, 0.0, 0.0], [0.0, 11.92, 0.0], [0.0, 0.0, 11.92]], "sites_fractional": [["B", 0.0524, 0.9017, 0.7274], ["O", 0.0846, 0.3205, 0.7274], ["O", 0.3413, 0.2965, 0.0901], ["B", 0.4528, 0.9437, 0.5787], ["O", 0.8233, 0.9219, 0.9168], ["O", 0.5925, 0.7648, 0.3873], ["O", 0.654, 0.8491, 0.7405], ["O", 0.76, 0.5935, 0.6104], ["O", 0.6089, 0.2776, 0.388], ["O", 0.886, 0.2416, 0.1817], ["O", 0.447, 0.674, 0.7956], ["O", 0.8523, 0.1669, 0.9976], ["O", 0.1855, 0.7334, 0.4489], ["O", 0.6531, 0.5105, 0.451], ["Ta", 0.5405, 0.418, 0.3568], ["B", 0.5106, 0.8303, 0.4332], ["O", 0.031, 0.643, 0.8027], ["O", 0.5306, 0.9234, 0.4953], ["B", 0.5546, 0.6866, 0.3103], ["Ta", 0.5189, 0.6799, 0.0554], ["O", 0.3873, 0.0385, 0.5744], ["B", 0.1056, 0.1033, 0.0184], ["Ta", 0.2276, 0.7807, 0.1069], ["O", 0.5597, 0.4546, 0.8434], ["O", 0.3688, 0.4912, 0.6822], ["O", 0.4288, 0.1107, 0.9634], ["O", 0.0508, 0.4167, 0.8998], ["Ta", 0.0894, 0.568, 0.925], ["O", 0.9726, 0.9852, 0.7342], ["O", 0.2598, 0.6703, 0.2374], ["O", 0.0692, 0.0208, 0.9452], ["O", 0.9531, 0.57, 0.0197], ["Ta", 0.5054, 0.8163, 0.8023], ["B", 0.851, 0.8489, 0.0046], ["O", 0.5737, 0.7769, 0.9502], ["Ta", 0.3163, 0.6676, 0.3761], ["O", 0.1037, 0.2835, 0.3305], ["O", 0.9634, 0.6649, 0.5503], ["O", 0.7182, 0.011, 0.0901], ["Ta", 0.9803, 0.0188, 0.5627], ["B", 0.0627, 0.414, 0.6609], ["O", 0.2819, 0.53, 0.4396], ["B", 0.9233, 0.195, 0.08], ["Ta", 0.728, 0.0818, 0.9404], ["Ta", 0.9832, 0.2036, 0.3253], ["Ta", 0.3077, 0.2142, 0.9534], ["O", 0.5842, 0.6973, 0.2027], ["Ta", 0.2751, 0.1282, 0.6409], ["O", 0.388, 0.7745, 0.0958], ["O", 0.1611, 0.2571, 0.8981], ["Ta", 0.6301, 0.3789, 0.9593], ["Ta", 0.0381, 0.7728, 0.4699], ["B", 0.7069, 0.5519, 0.5306], ["Ta", 0.3047, 0.4269, 0.5596], ["O", 0.6708, 0.4155, 0.243], ["O", 0.829, 0.9661, 0.5866], ["O", 0.9679, 0.7639, 0.3278], ["O", 0.4135, 0.9251, 0.879], ["O", 0.4002, 0.7997, 0.4142], ["O", 0.4335, 0.3851, 0.2445], ["O", 0.1552, 0.6612, 0.0402], ["O", 0.1197, 0.8743, 0.8134], ["O", 0.8046, 0.5831, 0.823], ["O", 0.8516, 0.2997, 0.3791], ["O", 0.7054, 0.1231, 0.2509], ["O", 0.8062, 0.7436, 0.0049], ["O", 0.7633, 0.0691, 0.785], ["O", 0.0645, 0.8606, 0.618], ["Ta", 0.9712, 0.9065, 0.2392], ["O", 0.2901, 0.2673, 0.574], ["O", 0.929, 0.877, 0.0864], ["O", 0.2176, 0.1113, 0.0382], ["O", 0.9639, 0.1476, 0.4797], ["O", 0.3668, 0.3549, 0.8789], ["O", 0.0164, 0.0584, 0.26], ["O", 0.2382, 0.5437, 0.8675], ["O", 0.7802, 0.4183, 0.9848], ["O", 0.1298, 0.8616, 0.2027], ["O", 0.0088, 0.9324, 0.4316], ["O", 0.8168, 0.9565, 0.2571], ["O", 0.5866, 0.008, 0.9099], ["O", 0.1337, 0.073, 0.61], ["O", 0.6524, 0.2276, 0.9241], ["B", 0.4735, 0.0155, 0.9197], ["Ta", 0.7333, 0.2768, 0.2847], ["O", 0.0354, 0.176, 0.0727], ["O", 0.9663, 0.474, 0.6715], ["O", 0.6455, 0.5717, 0.0287], ["O", 0.1464, 0.4464, 0.5908], ["B", 0.4313, 0.3457, 0.1359], ["O", 0.3055, 0.1411, 0.7878], ["Ta", 0.3947, 0.5065, 0.8472], ["B", 0.0983, 0.3295, 0.8414], ["Ta", 0.7967, 0.9183, 0.7391], ["B", 0.1307, 0.9288, 0.9156], ["O", 0.4779, 0.6027, 0.3426], ["O", 0.441, 0.8689, 0.6623], ["O", 0.4246, 0.5669, 0.9977], ["O", 0.4462, 0.4002, 0.4806], ["B", 0.7457, 0.027, 0.199], ["O", 0.5302, 0.3541, 0.0772], ["O", 0.8754, 0.7779, 0.7285], ["Ta", 0.8018, 0.5844, 0.9771], ["Ta", 0.9048, 0.6217, 0.7], ["O", 0.205, 0.8797, 0.9863]]}, "structure_after_r2scan": {"lattice_angstrom": [[11.954, 0.036, -0.091], [0.036, 11.749, -0.341], [-0.091, -0.341, 12.231]], "sites_fractional": [["B", 0.0551, 0.9017, 0.7249], ["O", 0.0965, 0.3173, 0.721], ["O", 0.332, 0.3111, 0.0802], ["B", 0.4467, 0.9374, 0.5882], ["O", 0.8291, 0.9243, 0.9208], ["O", 0.5754, 0.7701, 0.3726], ["O", 0.6593, 0.852, 0.7544], ["O", 0.7619, 0.5722, 0.6074], ["O", 0.624, 0.2876, 0.3903], ["O", 0.9026, 0.2362, 0.1985], ["O", 0.4577, 0.6766, 0.7953], ["O", 0.8613, 0.1647, 0.0166], ["O", 0.1745, 0.7234, 0.4467], ["O", 0.6571, 0.5261, 0.4325], ["Ta", 0.5416, 0.4186, 0.3504], ["B", 0.4996, 0.8232, 0.4401], ["O", 0.0323, 0.6499, 0.793], ["O", 0.5231, 0.9168, 0.5051], ["B", 0.5434, 0.6806, 0.3021], ["Ta", 0.5154, 0.6863, 0.0519], ["O", 0.3689, 0.023, 0.579], ["B", 0.1133, 0.0949, 0.0192], ["Ta", 0.2277, 0.7727, 0.1089], ["O", 0.5525, 0.4398, 0.8433], ["O", 0.3773, 0.4887, 0.673], ["O", 0.4325, 0.1326, 0.9522], ["O", 0.0611, 0.4261, 0.8866], ["Ta", 0.0969, 0.5785, 0.9117], ["O", 0.975, 0.9862, 0.7391], ["O", 0.2629, 0.6739, 0.2393], ["O", 0.0729, 0.0087, 0.9491], ["O", 0.9577, 0.5927, 0.9989], ["Ta", 0.5106, 0.8232, 0.8107], ["B", 0.8483, 0.8534, 0.0077], ["O", 0.5686, 0.7896, 0.96], ["Ta", 0.3074, 0.6575, 0.378], ["O", 0.1121, 0.2726, 0.3672], ["O", 0.9529, 0.6615, 0.5442], ["O", 0.721, 0.0066, 0.0917], ["Ta", 0.9701, 0.0186, 0.571], ["B", 0.0734, 0.411, 0.6581], ["O", 0.2777, 0.5164, 0.4311], ["B", 0.9367, 0.1872, 0.0975], ["Ta", 0.7314, 0.0889, 0.9538], ["Ta", 0.9866, 0.2021, 0.3474], ["Ta", 0.3007, 0.2231, 0.9438], ["O", 0.5766, 0.6786, 0.1979], ["Ta", 0.2675, 0.1301, 0.6388], ["O", 0.3867, 0.7808, 0.1027], ["O", 0.1457, 0.2497, 0.8958], ["Ta", 0.6278, 0.3958, 0.9669], ["Ta", 0.0283, 0.7669, 0.4678], ["B", 0.7109, 0.5478, 0.5197], ["Ta", 0.3107, 0.4205, 0.5511], ["O", 0.6719, 0.406, 0.2342], ["O", 0.8211, 0.9704, 0.6017], ["O", 0.9668, 0.7587, 0.3228], ["O", 0.4128, 0.9358, 0.8839], ["O", 0.392, 0.7815, 0.441], ["O", 0.4369, 0.3688, 0.2418], ["O", 0.1682, 0.6393, 0.0451], ["O", 0.1271, 0.8722, 0.8046], ["O", 0.8082, 0.586, 0.8135], ["O", 0.8612, 0.3138, 0.385], ["O", 0.7138, 0.1242, 0.2523], ["O", 0.7936, 0.7517, 0.0069], ["O", 0.7664, 0.0766, 0.8026], ["O", 0.0599, 0.8603, 0.6155], ["Ta", 0.9685, 0.9003, 0.2413], ["O", 0.3009, 0.261, 0.5655], ["O", 0.9291, 0.8775, 0.0883], ["O", 0.2259, 0.1103, 0.0234], ["O", 0.949, 0.146, 0.4907], ["O", 0.3446, 0.3666, 0.8707], ["O", 0.0151, 0.0524, 0.277], ["O", 0.2409, 0.5661, 0.8454], ["O", 0.785, 0.4292, 0.9793], ["O", 0.126, 0.8572, 0.199], ["O", 0.9927, 0.9275, 0.4397], ["O", 0.8138, 0.949, 0.2556], ["O", 0.5882, 0.0153, 0.9155], ["O", 0.1243, 0.0778, 0.6115], ["O", 0.6588, 0.2359, 0.9539], ["B", 0.4751, 0.0291, 0.9195], ["Ta", 0.7444, 0.2797, 0.2887], ["O", 0.0474, 0.1627, 0.0867], ["O", 0.9752, 0.4693, 0.6654], ["O", 0.6421, 0.5758, 0.0114], ["O", 0.1572, 0.4435, 0.5933], ["B", 0.4252, 0.3534, 0.1294], ["O", 0.3018, 0.1502, 0.7818], ["Ta", 0.3928, 0.5111, 0.8356], ["B", 0.1008, 0.3278, 0.8335], ["Ta", 0.8005, 0.9222, 0.75], ["B", 0.1324, 0.9151, 0.9126], ["O", 0.4719, 0.5949, 0.3358], ["O", 0.4487, 0.8726, 0.6744], ["O", 0.4198, 0.5778, 0.9843], ["O", 0.4533, 0.4025, 0.4721], ["B", 0.7484, 0.0233, 0.1989], ["O", 0.5154, 0.3821, 0.0696], ["O", 0.8743, 0.7778, 0.723], ["Ta", 0.8055, 0.5914, 0.9639], ["Ta", 0.9073, 0.6193, 0.6934], ["O", 0.1953, 0.8541, 0.9822]]}, "run_times": ["r²SCAN and HSE06 on the channel's crystal in our DFT code (4 atoms): 11 s on 16 vCPUs (Intel Xeon).", "melt, quench and vibrations of the glass with PET-MAD, 6 runs (105 atoms): 1,685 to 2,879 s each on 4 vCPUs (AMD EPYC).", "r²SCAN relaxation of the glass in our DFT code, 6 runs (105 atoms): 260 to 585 s each on 16 vCPUs (AMD EPYC, Intel Xeon).", "levels of the glass in our DFT code, once with HSE06 and twice with dielectric-dependent PBE0, 6 runs (105 atoms): 234 to 442 s each on 16 vCPUs (AMD EPYC).", "melt and quench of the insulator on the channel with PET-MAD, 10 runs (289 atoms): 1,073 to 2,829 s each on 16 vCPUs (AMD EPYC).", "r²SCAN relaxation of the stack in our DFT code, 10 runs (379 atoms): 399 to 1,806 s each on 16 vCPUs (AMD EPYC, Intel Xeon)."]}